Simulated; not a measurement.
{"property": "core-level binding energies and their shifts (XPS)", "surface": "bare AlN(10-10)", "species": "EtSH (ethanethiol), adsorbed whole. Its S is bonded to 1 Al of the surface.", "structure_from": "r²SCAN+rVV10 in our DFT code relaxed it, after a search with a learned potential. It's the lowest structure found in which the adsorbate stays whole, but the search also met a lower product of a reaction. In that functional it lies at -1.42 eV from the clean slab and the free adsorbate.", "series": ["Core levels after adsorption of ethyl compounds, EtX, on bare AlN(10-10), changing the head group X", "Core levels after adsorption of EtSH on the bare nonpolar faces of hexagonal semiconductors, changing the compound", "Core levels after adsorption of EtSH on AlN(10-10), changing how the surface is ended"], "slab": "The slab was cut from the bulk crystal, with 4 bilayers and a bare, relaxed back. The lowest 2 are held. Here its cell has 48 Al, 48 N, 2 C, S and 6 H in all, on 0.93 nm², which makes 1.08 of the added species per nm².", "definition": "A binding energy is the energy that takes one electron out of that atom's core shell, with the other electrons relaxed and the nuclei held, as in the main line of an X-ray photoelectron spectrum (XPS). It counts from the clean face's vacuum level, with the substrate's own lines held where they are on the clean face, as spectra are aligned in practice. A measured spectrum counts from the sample's Fermi level, and so lies several eV lower, so it's the distances between the lines here, the substrate's included, that compare with one. A shift is this line less the other, so that a positive one is a higher binding energy. Its initial-state part is the change in the depth of the shell's Kohn–Sham level without a hole, and its final-state part is the rest, which is negative where the hole is better screened. Satellites, multiplets and vibrations are left out.", "method": "Plane-wave PAW DFT in VASP 6.6.1, in r²SCAN, HSE06 and PBEsol, all on that one structure, with a cutoff of 450 eV, real-space projectors, Gaussian smearing of 0.05 eV, the Γ point, and the Coulomb kernel cut off across the vacuum. The PAW files are Al_GW, N_GW, C, S_GW and H. Each energy is the difference of two self-consistent total energies, with and without the hole (ΔSCF). The hole is spherical and has no spin, and the rest of the core is frozen. The runs have no spin. The electron leaves the slab. Our own classical correction turns the thin slab, with a hole in every cell, into a thick solid with one hole. It treats the hole as a charge in a layered dielectric (after Komsa and Pasquarello, Phys. Rev. Lett. 110, 095505, 2013), whose permittivity is the slab's own answer to a field in r²SCAN. With a hole the bands' fillings are held, with few or no empty bands, so VASP's warnings of too few bands and of their order are expected. The energy is minimised until a step gains under 3 meV, or for at most 16 steps (twice, if those still gain over 30), in PBEsol from the ground state's orbitals, and then in each other functional from the last one's. That aims at the state which grows out of the ground state, though where the hole pulls an empty level down, electrons can drift into it. Charges are Bader's, from critic2, and count the hole's own. They're only a rough guide to a shift, since a hole makes its atom's basin swell, and the border between two atoms of one element moves easily. So a species' gain of Bader electrons overstates what the hole draws from the slab, most of all where its atom is bonded to the surface. A bond here is a distance within about 0.4 Å of the sum of two covalent radii.", "scale": "The calculation gives only differences, so each functional is made to match one measured line of each element, which no shift depends on: S 2p3/2 at 170.2 eV in H2S gas (as given by Jolly, 1980); C 1s at 290.84 eV in CH4 gas (as given by Wang and Chong, 2025); Al 2p3/2 at 72.7 eV from the Fermi level in aluminium (as given by Preobrajenski et al., 2021), with HSE06 made to match r²SCAN on AlCl3 gas instead; N 1s at 405.52 eV in NH3 gas (as given by Jana and Herbert, 2023). ", "known_errors": "Our lab check was on OH, water and small molecules on oxides, half of them on TiO₂. r²SCAN missed 14 measured shifts between two lines of one element in one sample by 0.30 eV on average, or 11% of their mean size (HSE06 by 0.31 eV and PBEsol by 0.29 eV), and by 1.1 at most, and had the right sign in 14 of the 14 of 0.2 eV or more. It missed 4 distances between lines of unlike elements by 0.34 eV on average, or 0.16% (HSE06 by 0.26 eV and PBEsol by 0.53 eV), and by 0.5 at most. That met our own marks. It had no case like this one, with such a species on this sort of substrate, so these values' errors may be larger. The scale of Al is set in a metallic crystal, and carries over to other materials less well. On such scales r²SCAN's binding energies of gases were off from measurements by -0.1 to +0.1 eV for Sn, -1.2 to -0.3 eV for Ti, -1.1 to -0.3 eV for Cr, +0.3 to +0.4 eV for Fe and +0.2 to +0.9 eV for Co (at most 0.3%), and no other element was tested. A distance between such a line and another element's has that error too, and shifts between like compounds should be surer. On the molecules by which we chose the PAW files, r²SCAN's shifts differed on average from those of all-electron PySCF, whose whole core relaxes, by 0.29 eV for S (6%; 6 molecules; 0.05 eV in the final-state part alone), 0.05 eV for C (1%; 10 molecules; 0.03 eV in the final-state part alone), 0.15 eV for Al (6%; 6 molecules; 0.09 eV in the final-state part alone) and 0.04 eV for N (1%; 8 molecules; 0.02 eV in the final-state part alone). In tests on a few insulators and semiconductors, a line moved by 0.03 eV on average and 0.16 at most with the holes twice as far apart, at the same coverage (21 holes, in PBEsol); by 0.03 eV on average and 0.10 at most with a thicker slab (9 holes, in PBEsol); by 0.01 eV on average and 0.08 at most with a finer k-mesh (15 holes, in PBEsol); by 0.03 eV on average and 0.13 at most with a cutoff of 600 eV and exact projectors (9 holes, in r²SCAN). Between our thin slabs of one compound, the distance of the substrate's own lines from each other varies by up to about 0.4 eV (0.7 in SrTiO₃). No shift of a surface species from a free molecule was checked against measurements, and such a one also has the error of the face's vacuum level. The lines are for this coverage, and include the field of the species in the other cells. In three PBEsol tests outside metals, a quarter of the coverage moved a line by 0.14 to 0.37 eV, or 14 to 27% of the species' change to the vacuum level. A line also depends on its structure: bonds 0.02 Å shorter moved one molecule's Hf 4f by 0.22 eV.", "substrate": {"about": "Its own lines are of a hole on one atom near the clean slab's middle, which is only 4 Å under its outermost atoms, moved by their initial-state shifts to the mean of that element's atoms there.", "binding_energy_eV": {"Al 2p3/2": {"r²SCAN": 77.53, "HSE06": 77.4, "PBEsol": 77.48}, "N 1s": {"r²SCAN": 401.11, "HSE06": 401.12, "PBEsol": 401.35}}, "electronic_permittivity_in_the_slab's_middle_in_r²SCAN": 4.4, "change_of_the_vacuum_level_from_the_clean_face's_in_r²SCAN_eV": -0.88}, "lines": [{"line": "S 2p3/2", "atom": "S1", "which_is": "S in EtSH, bonded to H and C, and to Al of the surface", "atoms_like_it_with_itself": 1, "bond_lengths_ang": {"H": [1.35], "C": [1.84], "surface Al": [2.43]}, "height_over_the_clean_face's_outermost_heavy_atom_ang": 2.2, "binding_energy_eV": {"r²SCAN": 169.41, "HSE06": 169.46, "PBEsol": 169.33}, "shifts": [{"from": "free EtSH's S bonded to H and C", "eV": {"r²SCAN": 0.23, "HSE06": 0.26, "PBEsol": 0.12}, "initial-state_part_in_r²SCAN_eV": 1.93, "final-state_part_in_r²SCAN_eV": -1.7}], "in_r²SCAN": {"bader_charge_without_and_with_the_hole_e": [-0.19, -0.18], "species'_gain_of_bader_electrons_with_the_hole": 0.22, "correction_for_the_hole's_images_already_included_eV": 3.73}}, {"line": "C 1s", "atom": "C2", "which_is": "C in EtSH, bonded to 2 H, C and S", "atoms_like_it_with_itself": 1, "bond_lengths_ang": {"H": [1.09, 1.09], "C": [1.52], "S": [1.84]}, "height_over_the_clean_face's_outermost_heavy_atom_ang": 3.1, "binding_energy_eV": {"r²SCAN": 291.0, "HSE06": 291.09, "PBEsol": 290.93}, "shifts": [{"from": "free EtSH's C bonded to 2 H, C and S", "eV": {"r²SCAN": -0.54, "HSE06": -0.47, "PBEsol": -0.65}, "initial-state_part_in_r²SCAN_eV": 0.98, "final-state_part_in_r²SCAN_eV": -1.52}], "in_r²SCAN": {"bader_charge_without_and_with_the_hole_e": [-0.13, -1.06], "species'_gain_of_bader_electrons_with_the_hole": 0.23, "correction_for_the_hole's_images_already_included_eV": 3.87}}, {"line": "C 1s", "atom": "C3", "which_is": "C in EtSH, bonded to 3 H and C", "atoms_like_it_with_itself": 1, "bond_lengths_ang": {"H": [1.09, 1.09, 1.09], "C": [1.52]}, "height_over_the_clean_face's_outermost_heavy_atom_ang": 3.5, "binding_energy_eV": {"r²SCAN": 290.48, "HSE06": 290.5, "PBEsol": 290.41}, "shifts": [{"from": "free EtSH's C bonded to 3 H and C", "eV": {"r²SCAN": -0.42, "HSE06": -0.41, "PBEsol": -0.5}, "initial-state_part_in_r²SCAN_eV": 0.74, "final-state_part_in_r²SCAN_eV": -1.16}], "in_r²SCAN": {"bader_charge_without_and_with_the_hole_e": [0.01, -1.11], "species'_gain_of_bader_electrons_with_the_hole": 0.13, "correction_for_the_hole's_images_already_included_eV": 4.04}}, {"line": "Al 2p3/2", "atom": "Al4", "which_is": "surface Al bonded to 3 N, and to S of the species", "atoms_like_it_with_itself": 1, "bond_lengths_ang": {"N": [1.79, 1.87, 1.87], "species S": [2.43]}, "height_over_the_clean_face's_outermost_heavy_atom_ang": -0.1, "binding_energy_eV": {"r²SCAN": 77.94, "HSE06": 77.86, "PBEsol": 77.86}, "shifts": [{"from": "the substrate's own line", "eV": {"r²SCAN": 0.4, "HSE06": 0.46, "PBEsol": 0.38}, "initial-state_part_in_r²SCAN_eV": 0.35, "final-state_part_in_r²SCAN_eV": 0.05}], "in_r²SCAN": {"bader_charge_without_and_with_the_hole_e": [2.37, 2.57], "correction_for_the_hole's_images_already_included_eV": 3.4}}], "agreement_of_the_functionals": {"shifts_whose_sign_they_agree_on": 4, "shifts_whose_sign_they_disagree_on": 0, "their_mean_span": "0.12 eV, or 31% of the shifts' mean size"}, "clean_face's_top_atoms'_binding_energies_in_r²SCAN_eV": ["Al bonded to 3 N, 0.2 Å deep: 78.31", "Al bonded to 4 N, 0.8 Å deep: 77.14"], "structure": {"about": "In Å, with z along the outward normal. The atoms with lines are numbered, and the rest of the species and the slab's nearest atoms follow.", "cell_ang": [[10.556, 0.0, 0.0], [-4.685, 8.773, 0.0], [0.0, 0.0, 24.0]], "atoms": ["S1 0.00 0.00 0.00", "C2 0.10 1.63 0.84", "C3 -1.30 2.03 1.27", "Al4 -0.46 0.74 -2.27", "H -1.27 3.00 1.76", "H -1.95 2.11 0.39", "H -1.73 1.30 1.96", "H 0.51 2.36 0.15", "H 0.77 1.51 1.70", "H 1.30 -0.28 -0.19", "N -1.31 2.32 -2.21", "N 1.23 0.85 -3.07", "N -1.50 -0.60 -3.06", "N 1.04 -2.07 -2.21", "N 1.43 3.78 -2.20", "Al -0.22 3.55 -2.99", "Al -2.93 2.10 -2.98", "Al 2.13 -0.81 -3.00", "Al -1.78 -0.05 -4.88", "Al 0.93 1.40 -4.89", "Al -0.61 -2.27 -2.98", "Al 2.25 2.23 -2.45", "Al -3.21 -0.68 -2.43", "N 3.76 -0.60 -2.20", "N 0.05 3.07 -4.86", "N -2.68 1.61 -4.86", "N -0.14 0.14 -5.76", "N -4.04 0.86 -2.21"]}, "run_times": ["the ground state of a slab in VASP, in PBEsol and then r²SCAN and then HSE06, with its answer to a field (105 atoms): 654 s on 16 vCPUs (AMD EPYC).", "a core hole of a slab in VASP, in PBEsol and then r²SCAN and then HSE06, 4 runs (105 atoms): 192 to 531 s each on 16 vCPUs (AMD EPYC)."]}